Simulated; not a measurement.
{"formula": "Cu2NpIrO8", "space_group": "Cmmm", "property": "magnetic ground state among collinear orders", "method": {"name": "r²SCAN", "program": "dft", "known_error": "On compounds of Ce, Yb and the actinides in our tests, it told rightly whether a magnet has a net moment or is an antiferromagnet in 29 of 41, and gave moments to 30 of 43 that have no magnetic order."}, "notes": ["The moments are spins alone, and a site's is that within a sphere whose radius is about 0.4 of its atom's shortest bond. That holds only a third to three quarters of a 4d or 5d ion's spin.", "A label such as O1 counts that element's sites, in the structure's order.", "The values with spin–orbit coupling rest on a further run, with no atom moved and the spins started along c. All the others leave it out. A small change in an actinide's spin doesn't show that the coupling matters little.", "r²SCAN binds monovalent Cu in oxides too weakly against divalent Cu and the metal, by about 0.1 eV for each Cu atom in our test against measurement. So it makes Cu₂O unstable against CuO and Cu, though the real one is stable.", "A partly filled 5f shell has several states in r²SCAN, and a calculation can end in one that is up to 0.1 eV per atom above the lowest, with another gap and another ranking of the magnetic orders.", "The moments on neptunium are the spins alone, without the orbital moment, which opposes the spin and is usually as large or larger. The real moments on neptunium, and their order, may be quite different, or they may vanish.", "r²SCAN puts the filled 5f levels of neptunium too high and the empty ones too low, which can close a gap.", "Without a U, r²SCAN can turn an insulating oxide or halide with moments into a metal.", "The magnetic orders were compared without spin–orbit coupling, which is strong on Ir, and can change which is lowest.", "r²SCAN can give a metal moments that are too large, or that the real one lacks, and can choose the wrong order."], "caution": "Some of these results are doubtful; see the notes after them.", "values": {"magnetic_order": "antiferromagnetic", "kind_of_order_is_decided_in_this_method": true, "net_moment_μB_per_formula_unit": 0.0, "site_moments_μB": {"Cu": [0.76, -0.76], "Np": [0.98, -0.98], "Ir": [0.42, -0.42], "O1": [0.05, -0.05], "O2": [0.21, -0.21], "O3": [0.12, -0.12, 0.04, -0.04]}, "with_spin_orbit": {"sizes_of_spin_moments_μB": {"Cu": 0.72, "Np": 0.2, "Ir": 0.37, "O": {"from": 0.01, "to": 0.21}}}, "without_it_on_the_same_k_points": {"sizes_of_spin_moments_μB": {"Cu": 0.76, "Np": 0.98, "Ir": 0.42, "O": {"from": 0.04, "to": 0.21}}}, "list_of_orders": [{"order": "the ground state's order (spins opposed in all of the Cu–Cu pairs at 2.98 Å, all of the Ir–Np pairs at 3.17 Å, half of the Cu–Ir pairs at 3.54 Å, half at 3.58 Å and half of the Cu–Np pairs at 3.63 Å)", "energy_meV_per_magnetic_atom": -13.2}, {"order": "spins opposed in all of the Cu–Cu pairs at 2.98 Å, none of the Ir–Np pairs at 3.17 Å, half of the Cu–Ir pairs at 3.54 Å, half at 3.58 Å and half of the Cu–Np pairs at 3.63 Å", "energy_meV_per_magnetic_atom": -12.5}, {"order": "spins opposed in none of the Cu–Cu pairs at 2.98 Å, none of the Ir–Np pairs at 3.17 Å, all of the Cu–Ir pairs at 3.54 Å, none at 3.58 Å and all of the Cu–Np pairs at 3.63 Å (0.6 μB on Ir)", "energy_meV_per_magnetic_atom": -9.6}, {"order": "parallel spins (0.3 μB on Ir)", "energy_meV_per_magnetic_atom": 0}, {"order": "Cu opposed to Np (spins opposed in none of the Cu–Cu pairs at 2.98 Å, all of the Ir–Np pairs at 3.17 Å, none of the Cu–Ir pairs at 3.54 Å, none at 3.58 Å and all of the Cu–Np pairs at 3.63 Å) (0.3 μB on Ir)", "energy_meV_per_magnetic_atom": 21}, {"order": "Cu opposed to Np and Ir (spins opposed in none of the Cu–Cu pairs at 2.98 Å, none of the Ir–Np pairs at 3.17 Å, all of the Cu–Ir pairs at 3.54 Å, all at 3.58 Å and all of the Cu–Np pairs at 3.63 Å)", "energy_meV_per_magnetic_atom": 27}]}, "structure": {"cell": {"a": 6.41, "b": 6.543, "c": 6.31}, "sites": [["Cu", "4k", 0, 0, 0.2638], ["Np", "2b", 0.5, 0, 0], ["Ir", "2c", 0.5, 0, 0.5], ["O", "4g", 0.1958, 0, 0], ["O", "4h", 0.2067, 0, 0.5], ["O", "8n", 0, 0.2975, 0.2638]], "relaxed_in": "r²SCAN", "starting_structure": "a calculated one from the Alexandria database"}, "ground_state": {"method": "r²SCAN", "program": "dft", "energy_above_hull_meV_per_atom": 42}, "notes_on_the_results": {"notes": ["By their coarse meshes of k-points, the list's energies can be several meV off.", "Spins are opposed in all of the Cu–Cu pairs at 2.98 Å and in all at 3.33 Å. The spins form alternating (112) layers, 2.6 Å apart.", "This is the lowest state found from 27 collinear starts. The list's distances and energies, per Cu or Np atom, are from rougher runs with fewer k-points, on the structure relaxed from parallel spins. With the two compared states relaxed and with the full k-points, this state lies 18.6 meV per Cu or Np atom below parallel spins. The list leaves out further states, from −7.2 up.", "In its magnetic order, a distortion strains the crystal by up to 0.4% and shifts atoms by up to 0.02 Å, which is averaged out in the structure that is given.", "Spin–orbit coupling takes the ground state's density of states at the Fermi level from 0.16 to 0.40 per eV per atom."]}}